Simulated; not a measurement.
{"formula": "CsCeZn2Br8", "space_group": "R-3", "property": "electric field gradients and quadrupole couplings", "method": {"name": "r²SCAN+U (U = 1 eV on Ce)", "program": "dft", "known_error": "In our tests on 74 crystals, none a known magnet or with a U, 83 quadrupole couplings lay typically 10% from the measured ones, but small ones can be far off, and in four salts with nearly degenerate d orbitals Fe's Mössbauer splittings were mostly 1.6 to 3 times too large."}, "notes": ["The gradients are for atoms at rest. Vzz is the tensor's principal value of largest size. A coupling is the size of eQVzz/h, for the isotope's tabulated quadrupole moment Q (Stone, IAEA, INDC(NDS)-0833, 2021). A site's number counts its element's sites in the structure's order.", "Spin–orbit coupling is left out, which can move the gradients at and beside Ce. In our tests it moved some heavy elements' by next to nothing, and Bi's in Bi₂Se₃ by over half.", "The gradients are those of the magnetic state, whose order, uneven filling of the orbitals or slight distortion can give a site a gradient or an asymmetry that the structure's symmetry forbids. Where it makes a site's atoms differ, the largest is given. An NQR line leaves out the hyperfine field of that order, which would split it.", "The remaining notes are on the crystal's structure and ground state.", "In our tests on UO₂, CeO₂ and CeF₃, the gap in r²SCAN+U was about 1 to 3 eV too narrow (against the measured gaps in Chen and Kaltsoyannis, J. Phys. Chem. C 126, 11426, 2022; Lukens et al., Chemical Science, 2023; and Itoh et al., Journal of Luminescence, 2009).", "r²SCAN+U can choose the wrong magnetic order, or give one to a crystal that really has none."], "caution": "The crystal's structure or ground state is in some doubt; see the notes after the results.", "values": {"sites": {"Cs": {"Vzz_1e21_V_per_m2": 3.36, "asymmetry": 0.0, "isotope": "133Cs", "quadrupole_coupling_size_MHz": 0.278, "highest_NQR_line_MHz": 0.06}, "Ce": {"Vzz_1e21_V_per_m2": null}, "Zn": {"Vzz_1e21_V_per_m2": -4.28, "asymmetry": 0.0, "isotope": "67Zn", "quadrupole_coupling_size_MHz": 12.6, "highest_NQR_line_MHz": 3.79}, "Br1": {"Vzz_1e21_V_per_m2": 29.8, "asymmetry": 0.0, "Vzz_axis": "along c (towards a neighbouring Zn)", "isotope": "79Br", "quadrupole_coupling_size_MHz": 223, "highest_NQR_line_MHz": 111}, "Br2": {"Vzz_1e21_V_per_m2": 20.7, "asymmetry": 0.52, "Vzz_axis": "towards a neighbouring Zn", "isotope": "79Br", "quadrupole_coupling_size_MHz": 154, "highest_NQR_line_MHz": 80.6}}}, "structure": {"cell": {"a": 6.902, "c": 30.203}, "sites": [["Cs", "3a", 0, 0, 0], ["Ce", "3b", 0, 0, 0.5], ["Zn", "6c", 0, 0, 0.2526], ["Br", "6c", 0, 0, 0.3295], ["Br", "18f", 0.0049, 0.3479, 0.5566]], "relaxed_in": "r²SCAN+U (U = 1 eV on Ce)", "starting_structure": "a calculated one from the Alexandria database"}, "ground_state": {"method": "r²SCAN+U", "program": "dft", "energy_above_hull_meV_per_atom": 37, "magnetic_order": "ferromagnetic", "kind_of_order_is_decided_in_this_method": false}, "notes_on_the_results": {"notes": ["In 10²¹ V/m², Vzz comes out as −1.21 (asymmetry 0.00) at Ce. That isn't given as a value, since the f shell may be partly filled, and this calculation can't be relied on for which of its orbitals are filled.", "By Löwdin's projections, Br1's p orbital along the axis of Vzz holds 1.73 electrons, and the two across it 1.92 each on average; Br2's p orbital along the axis of Vzz holds 1.75 electrons, and the two across it 1.88 each on average. These counts move charge from anions to cations, so they compare only between sites with like neighbours, and to about 0.03 electron. In our tests an imbalance of under 0.2 electron followed the gradient poorly.", "The remaining notes are on the crystal's structure and ground state.", "The magnetic order is undecided, since the lowest states are too close to rank with confidence.", "The electrons with a U may settle in several states, and this is the lowest that a search found in this cell."]}, "run_times": {"this_property": ["r²SCAN+U single point with electric field gradients (12 atoms, 108 k-points, spin-polarised): 36 s on 16 vCPUs (Intel Xeon).", "r²SCAN+U single point (12 atoms, 108 k-points, spin-polarised): 20 s on 16 vCPUs (Intel Xeon).", "Together these used 15 vCPU-minutes."]}}